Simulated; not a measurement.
{"formula": "MnVO4", "space_group": "Cm", "property": "magnetic ordering temperature, exchange couplings and magnons", "method": {"name": "r²SCAN+U (U = 1.7 eV on Mn and 1 eV on V) fit to collinear orders' energies, with a classical Monte Carlo", "program": "The DFT code and UppASD 6.0.2", "known_error": "On oxides and fluorides with a U it was mostly too low, and came within a quarter of the measured ordering temperature for 7 of 9 in our first test but only 1 of 11 in a second, where it gave 0.1 to 2 times the measured one, and it was far too high for a ferromagnetic iodide."}, "notes": ["These values belong to the calculated collinear order, which may well not be the real one, and another order would have others.", "The couplings are from the energies of collinear orders, with the relaxed crystal held. 23 runs were made, in cells of up to 96 atoms. The k-meshes have 20 to 40 points.", "The model leaves out anisotropy, which can hold a collinear order against a small gain.", "The Curie–Weiss temperature is much rougher than an ordering temperature, and can have the wrong sign where couplings compete.", "A coupling's neighbours are the number of such pairs that an atom of its first site has, on average.", "With the same couplings, quantum spins S would have mean-field and Curie–Weiss temperatures (S + 1)/S times as large as these classical ones.", "With a U the couplings and magnons may still be too strong. Classical spins order too low, which can hide that in the temperature.", "An element's sites are numbered as they come in the structure.", "The remaining notes are on the crystal's structure and ground state.", "In our tests on oxides, the gap in r²SCAN with a U missed measured ones by 0.5 eV on average, and was about as often too wide as too narrow.", "r²SCAN+U can choose the wrong magnetic order, or give one to a crystal that really has none."], "caution": "Some of these results are doubtful; see the notes after them.", "values": {"neel_temperature_K": null, "mean_field_temperature_K": null, "curie_weiss_temperature_K": 102, "model_keeps_the_order": false, "magnon_bandwidth_meV": null, "mean_spins_with_what_they_induce_μB": {"Mn2": 4.0, "Mn1": 4.0}, "chief_couplings": [{"pair": "Mn2–Mn1", "distance_Å": 3.51, "neighbours": 2, "spins": "parallel", "J_meV": 10.0}, {"pair": "Mn2–Mn1", "distance_Å": 3.61, "neighbours": 1, "spins": "half opposed", "J_meV": -0.7}, {"pair": "Mn2–Mn1", "distance_Å": 3.88, "neighbours": 1, "spins": "half opposed", "J_meV": -0.6}, {"pair": "Mn2–Mn1", "distance_Å": 5.34, "neighbours": 2, "spins": "parallel", "J_meV": 0.9}, {"pair": "Mn2–Mn1", "distance_Å": 5.45, "neighbours": 1, "spins": "half opposed", "J_meV": -1.4}, {"pair": "Mn2–Mn1", "distance_Å": 5.6, "neighbours": 1, "spins": "half opposed", "J_meV": 2.3}, {"pair": "Mn2–Mn2", "distance_Å": 5.52, "neighbours": 4, "spins": "half opposed", "J_meV": 0.42}, {"pair": "Mn2–Mn2", "distance_Å": 5.52, "neighbours": 4, "spins": "half opposed", "J_meV": 0.31}, {"pair": "Mn2–Mn2", "distance_Å": 5.72, "neighbours": 2, "spins": "parallel", "J_meV": 4.1}, {"pair": "Mn1–Mn1", "distance_Å": 5.52, "neighbours": 4, "spins": "half opposed", "J_meV": 0.29}, {"pair": "Mn1–Mn1", "distance_Å": 5.72, "neighbours": 2, "spins": "parallel", "J_meV": -0.9}]}, "structure": {"cell": {"a": 8.968, "b": 6.396, "c": 5.721, "beta": 129.38}, "sites": [["Mn", "2a", 0, 0, 0], ["Mn", "2a", 0.4797, 0, 0.2317], ["V", "2a", 0.038, 0, 0.5323], ["V", "2a", 0.5152, 0, 0.7436], ["O", "2a", 0.2814, 0, 0.7735], ["O", "2a", 0.3154, 0, 0.3284], ["O", "2a", 0.6439, 0, 0.1349], ["O", "2a", 0.6813, 0, 0.6964], ["O", "4b", 0.4879, 0.3124, 0.2509], ["O", "4b", 0.4896, 0.3072, 0.7273]], "relaxed_in": "r²SCAN+U (U = 1.7 eV on Mn and 1 eV on V)", "starting_structure": "a calculated one from the Alexandria database"}, "ground_state": {"method": "r²SCAN+U", "program": "dft", "energy_above_hull_meV_per_atom": 39, "magnetic_order": "antiferromagnetic", "kind_of_order_is_decided_in_this_method": false}, "notes_on_the_results": {"notes": ["They are fitted to E = −Σ J e·e over pairs of unit vectors, so a positive J favours parallel spins. There are 16 couplings, out to 6.9 Å, which take in those of longer bonds. Of the couplings, 5 are too small to tell from none, and taken as none. The fit misses the energies by 0.33 meV per spin, where those energies span 26 meV per spin. So large a misfit could hide weak couplings that matter, so the results are rough.", "All of one atom's couplings add up to: Mn2 +29.8, Mn1 +19.9 meV. In such a sum each counts as positive where it favours this order. In the model, parallel spins lie 0.81 meV per spin below this order, with the structure held.", "Cooled in UppASD, the model ends in another collinear order, 0.81 meV per spin below this order. That gain is 6.1% of the cooled state's energy. In that state the Mn2–Mn2 pairs at 5.52 Å that are opposed in this order have a mean cosine of +1.00, and the Mn2–Mn1 pairs at 5.60 Å that are opposed in this order have a mean cosine of +1.00.", "In a classical Monte Carlo (UppASD) the cooled state orders at 54 K, against 105 K in mean field. Since that state isn't the collinear order that was calculated, neither of its temperatures is given as a value.", "The remaining notes are on the crystal's structure and ground state.", "The crystal's relaxation began in space group Cc with 12 atoms in the primitive cell, and didn't keep that symmetry.", "Another structure of this formula, one from the Materials Project in space group Imma, lies 34 meV per atom below the crystal.", "Against the structure on which the magnetic orders were first compared, the lowest one's relaxation strains the crystal by up to 4.2% and shifts atoms by up to 0.23 Å."]}, "run_times": {"this_property": ["r²SCAN+U single point, 23 runs (spin-polarised): from 32 s (48 atoms, 40 k-points) to 8.8 min (96 atoms, 24 k-points) on 16 vCPUs, summing to 90 min.", "UppASD, classical Heisenberg Monte Carlo temperature scan with the model's ground state (8 spins and 64 couplings per cell, supercells of some thousands of spins): 35 s on 16 vCPUs (Intel Xeon).", "Together these used 24 vCPU-hours."]}}